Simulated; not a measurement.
{"property": "binding of a point defect to a dislocation", "host": "Ge", "host_structure": "diamond-cubic", "dislocation": "90° Shockley partial", "burgers_vector": "1/6⟨112⟩, 2.32 Å long", "line": "⟨110⟩", "glide_plane": "{111}", "form": "glide set, with the double-period reconstruction", "defect": "In in place of Ge", "series": ["Substitutes for Ge, and its vacancy, at the 90° Shockley partial (double period) in Ge, by defect", "In in place of Ge at the dislocations of Ge, by dislocation", "Substitutional In at the 90° Shockley partial (double period) in diamond-cubic elements, by host"], "definition": "The defect's energy in the perfect crystal less that at its best place found at the core, each over the same cell without it, so that a positive value means attraction. The defect is defined by the atoms added and removed, and may take any shape. The main value has the Fermi level at the middle of each method's own gap, and on each side the charge that HSE06 makes stable there, among those found. The cores' own bands keep their filling.", "cell": "A periodic cell of 576 atoms, 16.1 Å long along the line, has two straight dislocations of opposite sign, joined by a ribbon of intrinsic stacking fault. Each lies 20 Å from the nearest other, and the cell was strained to cancel its mean stress, except along the line. One dislocation takes the defect.", "method": "Plane-wave PAW DFT in our DFT code, at 0 K, with no vibrations or spin–orbit coupling. Every run has a cutoff of 330 eV (the middle of its fade, and below the program's default for many elements), with our DFT code's larger frozen core for Ge, and Gaussian smearing of 0.01 eV. r²SCAN relaxed the structures, at its own lattice. The values in HSE06 and a dielectric-dependent r²SCAN hybrid (5.6% exact exchange, which is 1/ε∞ in r²SCAN) are single points on those. Each supercell's energy follows our DFT code's search for lower electronic states, magnetic ones included. The reference is a perfect supercell of 576 atoms with the same length along the line. Forces are under 0.02 eV/Å, at the k-point (¼, ¼, ¼). Charged cells have Kumagai and Oba's correction, with r²SCAN's static permittivity (a mean of 17.7), and the two cells are aligned by the potential at the atoms farthest from the cores. A charge counts only where our own test finds its carriers bound to the defect, and not spread through the cell or along a core. A carrier that only a hybrid's own relaxation would trap is missed.", "search": "At the core the learned potential PET-MAD made 79 relaxations, from unlike sites and from random leaps. At each charge of the main search another learned potential relaxed 59 starts. DFT relaxed 11 structures: the lowest of those and some sites picked for their strain or bonding, and at other charges its own lowest and some with a bond opened. The perfect crystal was searched likewise, with 3 in DFT.", "known_errors": "This kind of calculation missed its small check against measurements. In Si, r²SCAN binds neutral O 44% and neutral B 90% more strongly than measured, and neutral Au 53% more weakly, though measurements average over sites. A weaker check of sites, mostly against images of nitride alloys, passed with 9 of 10: in eight cases in GaN, AlN and diamond (four from one experiment) r²SCAN puts the solute on the observed side of the core, as its size alone would, and in GaN it picks the dislocation that gathers more Al, but not the one that gathers more Mg. Binding energies in other hosts, and the charge levels, are unchecked. In 15 repeats, a cell with 1.8 times the atoms changed r²SCAN's binding by 0.025 eV (3%) on average, and by up to 0.08 eV (20%) for a charged dopant in GaAs. In 5, a longer line changed it by 0.016 eV (1%) on average. In 29 random cases, two searches from different seeds, one twice as wide and neither with exchanges of atoms, gave main values within 0.05 eV in 25. For a vacancy and an interstitial in SiC they differed by 0.6 and 0.7 eV (19 and 66%). In 6 cases the energy at some charge differed by over 0.1 eV, so the other charges and the levels are less sure. On 67 bindings in 14 semiconductors, r²SCAN in VASP differed by 0.024 eV (2%) on average, and at most by 0.18 eV (43%), for Cu in InP. That leaves out five in which VASP ended in another spin state, and those in which it gave no value. In 58 tests of r²SCAN, PBEsol and RPBE on small cells, these settings gave forces within 0.5% of those at 600 eV with the default cores.", "doubts": ["Some of these results are doubtful; see the notes after them."], "charge": {"at_the_core": -1, "in_the_perfect_crystal": -1}, "binding_energy_eV": {"r²SCAN": 0.61, "HSE06": 0.63, "dielectric-dependent r²SCAN hybrid": 0.62}, "agreement": "All find attraction. They span 0.02 eV, or 3% of their mean size.", "by_charge": {"+1": {"r²SCAN at the core": "leaves holes in a band", "r²SCAN in the perfect crystal": "leaves holes in a band"}, "0": {"r²SCAN at the core": "leaves holes in a band", "r²SCAN in the perfect crystal": "leaves holes in a band"}, "−1": {"r²SCAN at the core": "4 Ge at 2.59–2.65 Å, 0.0 μB", "r²SCAN in the perfect crystal": "4 Ge at 2.56 Å, 0.0 μB", "binding_eV": {"r²SCAN": 0.61, "HSE06": 0.63}}}, "charge_levels": {"about": "Transitions between the charges that count, in eV above the perfect crystal's valence edge, so with no shallow, hydrogen-like ones. HSE06 has only the charges that r²SCAN makes stable in or near its gap, at the core or in the crystal. The core's are given only within the window in which the clean core stays neutral, as judged by the clean array's bands and by opening a bond to trap two carriers.", "r²SCAN": {"crystal's_gap": 0.34, "in_the_perfect_crystal": "none found", "window": [0.02, 0.24], "at_the_core": "none found", "binding_eV_with_the_Fermi_level_at_the_window's_ends": [0.61, 0.61]}, "HSE06": {"crystal's_gap": 0.77, "in_the_perfect_crystal": "none found", "window": [0.04, 0.61], "at_the_core": "none found", "binding_eV_with_the_Fermi_level_at_the_window's_ends": [0.63, 0.63]}}, "by_place": {"about": "r²SCAN's binding at each unlike place that it relaxed, with the charge −1 there and in the perfect crystal.", "columns": ["x from the core's middle (Å)", "y", "the clean site's volume (% over the crystal's)", "nearest atoms", "binding (eV)"], "rows": [[2.4, 3.5, 7.2, "4 Ge at 2.59–2.65 Å", 0.61], [-1.2, 3.5, 5.2, "4 Ge at 2.58–2.65 Å", 0.53], [0.2, 2.8, 7.2, "4 Ge at 2.60–2.62 Å", 0.49], [0.7, -0.6, 0.6, "4 Ge at 2.54–2.66 Å", 0.23], [-9.2, 9.4, 0.2, "4 Ge at 2.56–2.57 Å", 0.03, "between the dislocations"], [-2.2, -3.9, -5.8, "4 Ge at 2.51–2.54 Å", -0.49]]}, "structures_in_r²SCAN": {"about": "Of the main states. Atoms are given in Å from the guest, with z along the line, and at the core y normal to {111}. The crystal's nearest neighbours are 2.46 Å apart. A Löwdin charge depends on its basis, and suits only a comparison of the two places.", "clean_core": {"period_ang": 8.03, "in_8.03_ang_of_line": {"rings_of_3_4_5_or_7_atoms": {"5": 4, "7": 8}, "atoms_without_their_four_usual_neighbours": {}}, "shortest_and_longest_bonds_ang": {"Ge–Ge": [2.4, 2.58]}, "least_and_greatest_bond_angle_deg": [94, 134]}, "at_the_core": {"ang_from_the_core's_middle": 4.2, "side": "away from the extra half-plane (stretched)", "clean_site's_Voronoi_volume_percent_over_the_crystal's": 7.2, "clean_site's_neighbours": {"Ge": 4}, "electron's_potential_energy_at_the_clean_site_over_the_far_atoms'_eV": -0.17, "nearest_atoms": "4 Ge at 2.59–2.65 Å", "ang_off_its_site": 0.07, "host_atoms_that_moved_over_0.3_bonds": 0, "Lowdin_charge_e": 0.06, "moment_added_to_the_cell_muB": 0.0, "charge_correction_eV": 0.04, "atoms": ["In 0.00 0.00 0.00", "Ge 1.42 -0.69 2.06", "Ge 1.46 -0.70 -2.05", "Ge 0.03 2.64 0.00", "Ge -2.53 -0.78 0.13", "Ge 0.22 0.17 -4.01", "Ge 1.68 -3.14 1.87", "Ge -3.54 0.09 -1.94", "Ge 0.22 0.17 4.05", "Ge 0.70 -4.09 -0.26", "Ge -3.56 0.08 2.16", "Ge -1.12 3.47 2.02", "Ge -1.12 3.49 -1.99", "Ge 2.36 3.48 0.00", "Ge 3.71 0.19 2.03", "Ge 3.73 0.21 -2.02", "Ge 1.95 -3.13 -2.13"]}, "in_the_perfect_crystal": {"nearest_atoms": "4 Ge at 2.56 Å", "ang_off_its_site": 0.0, "host_atoms_that_moved_over_0.3_bonds": 0, "Lowdin_charge_e": 0.05, "moment_added_to_the_cell_muB": 0.0, "charge_correction_eV": 0.04, "atoms": ["In 0.00 0.00 0.00", "Ge 1.21 -0.86 2.09", "Ge 1.21 -0.86 -2.09", "Ge 0.00 2.56 0.00", "Ge -2.42 -0.86 0.00", "Ge 0.02 -0.01 4.03", "Ge 0.02 -0.01 -4.04", "Ge -3.51 -0.01 2.01", "Ge -2.35 -3.29 0.00", "Ge -1.16 3.32 2.01", "Ge -3.51 -0.01 -2.01", "Ge 2.32 3.32 0.00", "Ge 3.50 -0.01 2.04", "Ge -1.16 3.32 -2.01", "Ge 1.18 -3.29 2.04", "Ge 1.18 -3.29 -2.04", "Ge 3.50 -0.01 -2.04"]}}, "notes_on_the_results": {"doubts": ["Our DFT code warned of gap_may_close in HSE06 and the dielectric-dependent r²SCAN hybrid."]}, "run_times": ["r²SCAN relaxation of the host alone in the dipole's cell, with a search for lower electronic states, in our DFT code (576 atoms): 376 s on 32 vCPUs (AMD EPYC).", "a search of a defect's sites and shapes, with the learned potential PET-MAD, 2 runs (576 atoms): 216 to 394 s each on 16 vCPUs (AMD EPYC).", "r²SCAN relaxation of the defect in the dipole's cell, with a search for lower electronic states, in our DFT code, 11 runs (576 atoms): 27 to 54 s each on one H100.", "relaxations with a learned potential, and not DFT, 6 runs (576 atoms): 3 to 10 s each on one shared H100.", "HSE06 single point of the defect in the dipole's cell, with a search for lower electronic states, in our DFT code (576 atoms): 51 s on one H100.", "HSE06 single point of the host alone in the dipole's cell, with a search for lower electronic states, in our DFT code (576 atoms): 48 s on one H200.", "r²SCAN relaxation of carriers that the clean core traps, in the dipole's cell, with a search for lower electronic states, in our DFT code, 2 runs (576 atoms): 417 to 443 s each on 32 vCPUs (AMD EPYC).", "dielectric-dependent r²SCAN hybrid single point of the defect in the dipole's cell, with a search for lower electronic states, in our DFT code (576 atoms): 65 s on one H100.", "dielectric-dependent r²SCAN hybrid single point of the host alone in the dipole's cell, with a search for lower electronic states, in our DFT code (576 atoms): 61 s on one H200.", "r²SCAN relaxation of the host alone in the perfect supercell, with a search for lower electronic states, in our DFT code (576 atoms): 359 s on 32 vCPUs (AMD EPYC).", "r²SCAN relaxation of the defect in the perfect supercell, with a search for lower electronic states, in our DFT code, 3 runs (576 atoms): 28 to 54 s each on one H100.", "HSE06 single point of the defect in the perfect supercell, with a search for lower electronic states, in our DFT code (576 atoms): 56 s on one H100.", "HSE06 single point of the host alone in the perfect supercell, with a search for lower electronic states, in our DFT code (576 atoms): 46 s on one H200.", "dielectric-dependent r²SCAN hybrid single point of the defect in the perfect supercell, with a search for lower electronic states, in our DFT code (576 atoms): 62 s on one H100.", "dielectric-dependent r²SCAN hybrid single point of the host alone in the perfect supercell, with a search for lower electronic states, in our DFT code (576 atoms): 62 s on one H200."]}